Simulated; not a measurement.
{"formula": "Cr2O3", "space_group": "R-3c", "property": "relaxed structure and ground state", "method": {"name": "vdW-DF2", "program": "VASP 6.6.1", "in_general": "The crystal is relaxed with density functional theory in VASP, a plane-wave PAW code, using vdW-DF2, a nonlocal van der Waals functional, with spin. DFT starts from a learned potential's guess (PET-MAD or PET-OMat) where that lies near the starting structure, and from the starting structure too where the guess goes far. A few collinear magnetic orders are tried wherever a moment survives, and the relaxation keeps the starting symmetry unless such an order lowers it. All this is at 0 K, for perfectly ordered crystals, without zero-point energy, spin–orbit coupling or a Hubbard U. VASP gives the energies, forces and stresses, and our own optimiser moves the atoms and the cell, with the stress corrected for the finite cutoff.", "caveats": ["This functional's exchange is a GGA's, which makes a magnetic insulator's gap far too narrow, or closes it. In our test rev-vdW-DF2 gave NiCl₂ 1.0 eV, where HSE06 gave 4.2."]}, "notes": ["This functional's exchange is a GGA's, which makes a magnetic insulator's gap far too narrow, or closes it. In our test rev-vdW-DF2 gave NiCl₂ 1.0 eV, where HSE06 gave 4.2."], "structure": {"cell": {"a": 5.051, "c": 13.976}, "sites": [["Cr", "12c", 0, 0, 0.1528], ["O", "18e", 0.309, 0, 0.25]], "relaxed_in": "vdW-DF2", "starting_structure": "a measured one from the Crystallography Open Database", "before_relaxation": {"space_group": "R-3c", "cell": {"a": 4.957, "c": 13.592}, "sites": [["Cr", "12c", 0, 0, 0.1525], ["O", "18e", 0.3057, 0, 0.25]]}}, "values": {"volume_Å3_per_atom": 10.29, "density_g_per_cm3": 4.9, "formation_energy_eV_per_atom": -2.325, "band_gap_eV": 1.7, "least_direct_gap_eV": 1.74, "magnetic_order": "antiferromagnetic", "net_spin_moment_μB_per_formula_unit": 0.0, "largest_atomic_spin_moment_μB": 2.3}, "measured": ["Measured at an unlisted temperature: a = 4.957 Å and c = 13.592 Å (Sawada, Materials Research Bulletin, 1994; COD 9015000). The relaxed volume is 6.8% larger. In the measured cell, the relaxed fractional coordinates put every atom within 0.02 Å of its measured place."], "notes_on_the_results": {"notes": ["Relaxed Cr₂O₃: space group R-3c, 10 atoms in the primitive cell, 10.29 Å³ per atom, 4.90 g/cm³", "Neighbours: Cr has 6 O (3 at 2.00 and 3 at 2.07 Å) [CrO₆ octahedron, angles 82 to 98°]. O has 4 Cr (2 at 2.00 and 2 at 2.07 Å). The shortest Cr–Cr distance is 2.72 Å.", "Formation energy: −2.325 eV per atom, from antiferromagnetic bcc Cr (space group Im-3m) and O₂ molecules.", "Magnetism: antiferromagnetic, with no net moment. Spins are opposed in all of the Cr–Cr pairs at 2.72 Å and in all at 2.94 Å. The spins form alternating (012) layers, 1.4 to 2.3 Å apart. The moments within atomic spheres, whose radii are about 0.4 of each atom's shortest bond and so grow with it, are Cr ±2.30 μB.", "This is the lowest state found from 12 collinear starts. On the structure relaxed from parallel spins, rougher runs with fewer k-points give the states these energies in meV per Cr, by the share of Cr–Cr pairs that are opposed: this order (all at 2.78 Å, all at 2.99 Å and none at 3.75 Å), −80; all at 2.78 Å, 2/3 at 2.99 Å and 1/3 at 3.75 Å, −54; all at 2.78 Å, half at 2.99 Å and half at 3.75 Å, −41; none at 2.78 Å, all at 2.99 Å and all at 3.75 Å, −40; parallel, 0. With each relaxed and with the full k-points, this state lies 99 meV per Cr below parallel spins. The list leaves out further states, from −33 up.", "Band gap (vdW-DF2): 1.70 eV, indirect, from a point near k = (0.21, 0.21, 0) to a point near k = (0, 0.36, 0.64). The least direct gap is 1.74 eV, at a point near k = (0, 0.36, 0.78). Here k is in the reciprocal axes of the conventional cell."]}, "run_times": {"this_calculation": ["VASP, vdW-DF2 single point, 10 runs (10 atoms): from 22 s (50 k-points, light settings) to 2.3 min (6×6×6 k-mesh, spin-polarised) on 16 vCPUs, summing to 10 min.", "VASP, vdW-DF2 single point, 6 runs (20 atoms, spin-polarised, light settings): from 64 s (25 k-points) to 2.4 min (32 k-points) on 32 vCPUs (AMD EPYC), summing to 11 min.", "The learned potential PET-OMat, finite-difference Hessian to precondition DFT's relaxation, 3 runs: from 10 s (10 atoms) to 11 s (20 atoms) on 4 vCPUs (AMD EPYC), summing to 32 s.", "VASP, vdW-DF2 relaxation, 2 runs (10 atoms, spin-polarised): 2.7 min (50 k-points, 4 steps) and 3.9 min (4×4×4 k-mesh, 5 steps) on 16 vCPUs.", "VASP, vdW-DF2 relaxation (20 atoms, 24 k-points, spin-polarised, 4 steps): 5.8 min on 32 vCPUs (AMD EPYC).", "VASP, vdW-DF2 single point with band energies (10 atoms, 6×6×6 k-mesh, bands at 147 k-points, spin-polarised): 4.0 min on 16 vCPUs (Intel Xeon).", "Together these used 14 vCPU-hours."]}}